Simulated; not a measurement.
{"formula": "Co2NiPt9", "space_group": "P4/mmm", "property": "electric field gradients and quadrupole couplings", "method": {"name": "r²SCAN", "program": "our DFT code", "known_error": "In our tests on 74 crystals, none a known magnet or with a U, 83 quadrupole couplings lay typically 10% from the measured ones, but small ones can be far off, and in four salts with nearly degenerate d orbitals Fe's Mössbauer splittings were mostly 1.6 to 3 times too large."}, "notes": ["The gradients are for atoms at rest. Vzz is the tensor's principal value of largest size. A coupling is the size of eQVzz/h, for the isotope's tabulated quadrupole moment Q (Stone, IAEA, INDC(NDS)-0833, 2021). A site's number counts its element's sites in the structure's order. The gradients are calculated with harder PAW data than usual, which can change the gradients at elements other than Pt by about a tenth.", "Spin–orbit coupling is left out, which can move the gradients at and beside Pt. In our tests it moved some heavy elements' by next to nothing, and Bi's in Bi₂Se₃ by over half.", "The gradient at Ni is less sure than the known error says. In our repeats of gradients over 0.3 × 10²¹ V/m² that passed our other checks, our DFT code's and VASP's sizes differed by over a quarter at 17 of 48 sites of Ni and 12 of 44 of Ir, against 4% of all others.", "The gradients are those of the magnetic state, whose order, uneven filling of the orbitals or slight distortion can give a site a gradient or an asymmetry that the structure's symmetry forbids. Where it makes a site's atoms differ, the largest is given. An NQR line leaves out the hyperfine field of that order, which would split it.", "The remaining notes are on the crystal's structure and ground state.", "r²SCAN puts the magnetic metals Cr, Fe and Co too low in energy beside many of their compounds, so one that has been made can seem unstable, most of all where that element is among its competing phases.", "r²SCAN can give a metal moments that are too large, or that the real one lacks, and can choose the wrong order."], "caution": "Some of these results are doubtful; see the notes after them.", "values": {"sites": {"Co": {"Vzz_1e21_V_per_m2": -0.87, "asymmetry": 0.0, "isotope": "59Co", "quadrupole_coupling_size_MHz": 8.84, "highest_NQR_line_MHz": 1.89}, "Ni": {"Vzz_1e21_V_per_m2": -5.82, "asymmetry": 0.0, "isotope": "61Ni", "quadrupole_coupling_size_MHz": 22.8, "highest_NQR_line_MHz": 11.4}}}, "structure": {"cell": {"a": 3.862, "c": 11.598}, "sites": [["Co", "2g", 0, 0, 0.3311], ["Ni", "1a", 0, 0, 0], ["Pt", "1c", 0.5, 0.5, 0], ["Pt", "2e", 0, 0.5, 0.5], ["Pt", "2h", 0.5, 0.5, 0.3333], ["Pt", "4i", 0, 0.5, 0.1665]], "relaxed_in": "r²SCAN", "starting_structure": "a calculated one from the Alexandria database"}, "ground_state": {"method": "r²SCAN", "program": "our DFT code", "energy_above_hull_meV_per_atom": 3, "magnetic_order": "ferromagnetic"}, "notes_on_the_results": {"notes": ["By Löwdin's projections, Pt2's d orbitals hold 8.98 electrons, and dxy + dx²−y² − (dxz + dyz)/2 − dz² is +0.09, with z along the axis of Vzz; Pt3's d orbitals hold 8.98 electrons, and dxy + dx²−y² − (dxz + dyz)/2 − dz² is +0.09, with z along the axis of Vzz; Pt4's d orbitals hold 8.97 electrons, and dxy + dx²−y² − (dxz + dyz)/2 − dz² is +0.08, with z along the axis of Vzz. These counts move charge from anions to cations, so they compare only between sites with like neighbours, and to about 0.03 electron. A positive imbalance makes Vzz more positive, but uneven p orbitals, which aren't counted, often outweigh it.", "The gradient at Pt1, Pt2, Pt3 and Pt4 is what is left of large parts that cancel. In our repeats of gradients over 0.3 × 10²¹ V/m² that passed our other checks, our DFT code's and VASP's sizes differed by over a quarter at 3 of 36 sites of Pd and 12 of 55 of Pt.", "At Co and Ni, a coarser mesh of k-points may change the gradient by up to a quarter, or by 0.04 × 10²¹ V/m² where it is small."]}, "run_times": {"this_property": ["Our DFT code, r²SCAN single point with electric field gradients, 2 runs (12 atoms, spin-polarised, 800 eV cutoff): 33 s (486 k-points) and 3.4 min (1,152 k-points) on 16 vCPUs.", "Our DFT code, r²SCAN single point (12 atoms, 648 k-points, spin-polarised): 23 s on 16 vCPUs (AMD EPYC).", "Together these used 70 vCPU-minutes."]}}